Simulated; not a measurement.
{"formula": "WNi9Ge2", "space_group": "P4/mmm", "property": "relaxed structure and formation energy", "method": {"name": "r²SCAN", "program": "dft", "known_error": "On alloys and other crystals with few anions or none in our tests, it missed measured formation enthalpies by 0.05 eV per atom and volumes by 1.5% on average. Its competing phases and elements may have used any of our builds. Put on one zero, their energies agreed within 0.13 meV per atom in nine of ten, but about one magnetic run in fifty ended in another state."}, "notes": ["A learned potential took the relaxation's first steps, and DFT finished it. No distortion of lower symmetry was looked for, except any that an order of spins or orbitals brings, so the crystal may be unstable against one.", "The values with spin–orbit coupling rest on a further run, with no atom moved. All the others leave it out.", "The hull is built from a list of measured and predicted phases of these elements, in the same method. Most of those were relaxed by a learned potential and then loosely by DFT, which in a few left the potential's cell as it was.", "In our tests the cohesive energies of 22 transition metals missed by 0.4 eV per atom on average, and a compound carries its elements' errors in proportion.", "The states at the Fermi level are averaged over about 0.1 eV.", "A label such as Ni1 counts that element's sites, in the structure's order.", "The formation energy is relative to bcc W, ferromagnetic fcc Ni and diamond Ge.", "Our list of phases has no other structure of this formula, so none was compared."], "structure": {"cell": {"a": 3.558, "c": 10.671}, "sites": [["W", "1a", 0, 0, 0], ["Ni", "1c", 0.5, 0.5, 0], ["Ni", "2e", 0, 0.5, 0.5], ["Ni", "2h", 0.5, 0.5, 0.3331], ["Ni", "4i", 0, 0.5, 0.1669], ["Ge", "2g", 0, 0, 0.3395]], "relaxed_in": "r²SCAN", "before_relaxation": {"source": "a calculated one from the Alexandria database", "space_group": "P4/mmm", "cell": {"a": 3.599, "c": 10.805}, "sites": [["W", "1a", 0, 0, 0], ["Ni", "1c", 0.5, 0.5, 0], ["Ni", "2e", 0, 0.5, 0.5], ["Ni", "2h", 0.5, 0.5, 0.3328], ["Ni", "4i", 0, 0.5, 0.1662], ["Ge", "2g", 0, 0, 0.3397]]}}, "values": {"formation_energy_eV_per_atom": -0.148, "energy_above_hull_meV_per_atom": 37, "cohesive_energy_eV_per_atom": 4.95, "band_gap_eV": 0.0, "states_at_fermi_level_per_eV_per_atom": 0.8, "unenhanced_sommerfeld_coefficient_mJ_per_K2_per_mol_of_atoms": 1.89, "density_g_per_cm3": 10.54, "volume_Å3_per_atom": 11.26, "magnetic_order": "none", "formation_energy_with_spin_orbit_eV_per_atom": -0.148, "band_gap_with_spin_orbit_eV": 0.0, "states_at_fermi_level_with_spin_orbit_per_eV_per_atom": 0.74, "dimensions_of_bonding": 3, "is_polar": false, "nearest_neighbours_Å": {"Ni–Ge": 2.47, "Ni–Ni": 2.51, "W–Ni": 2.52}, "neighbours": {"W": "12 Ni at 2.52 Å [cuboctahedron]", "Ni1": "4 W at 2.52 Å and 8 Ni at 2.52 Å [cuboctahedron]", "Ni2": "4 Ge at 2.47 Å and 8 Ni at 2.52 Å [cuboctahedron]", "Ni3": "8 Ni (4 at 2.51 and 4 at 2.52 Å) and 4 Ge at 2.52 Å [cuboctahedron]", "Ni4": "8 Ni (2 at 2.51 and 6 at 2.52 Å), 2 W at 2.52 Å and 2 Ge at 2.56 Å [cuboctahedron]", "Ge": "12 Ni (4 at 2.47, 4 at 2.52 and 4 at 2.56 Å) [cuboctahedron]"}, "shortest_distances_of_other_pairs_Å": {"Ge–Ge": 3.43, "W–W": 3.56, "W–Ge": 3.62}, "lowest_mixture_of_other_formulas": [{"formula": "Ni3Ge", "space_group": "Pm-3m", "share_of_atoms": 0.667, "formation_energy_eV_per_atom": -0.244, "structure_is_from": "the Materials Project"}, {"formula": "WNi3", "space_group": "Pmmn", "share_of_atoms": 0.333, "formation_energy_eV_per_atom": -0.068, "structure_is_by_analogy": true}], "energy_above_that_mixture_meV_per_atom": 37}, "notes_on_the_results": {"notes": ["No lower state came from starting with parallel or opposed spins. The first, coarse run had moments, which died in the relaxation."]}, "run_times": {"relaxation_and_ground_state": ["The learned potential PET-OMat, first guess at the structure, which DFT may not use (12 atoms): 11 s on 4 vCPUs (AMD EPYC).", "r²SCAN single point, 9 runs (12 atoms): from 8 s (256 k-points, light settings) to 61 s (256 k-points, spin-polarised, light settings) on 4 vCPUs, summing to 4.1 min.", "r²SCAN single point, 2 runs (24 atoms, 128 k-points, spin-polarised, light settings): 15 to 24 s each on 16 vCPUs (AMD EPYC).", "r²SCAN relaxation, 2 runs (12 atoms, 288 k-points, spin-polarised, 6 steps): 14 to 24 s each on 16 vCPUs.", "r²SCAN single point with band energies (12 atoms, 324 k-points, bands at 175 k-points): 11 s on 16 vCPUs (AMD EPYC).", "r²SCAN single point with density of states (12 atoms, 128 k-points, 1,024-point k-mesh for the density of states): 18 s on 4 vCPUs (AMD EPYC).", "r²SCAN+SOC single point with density of states (12 atoms, 128 k-points, 1,024-point k-mesh for the density of states): 22 s on 16 vCPUs (AMD EPYC).", "Together these used 48 vCPU-minutes."]}}